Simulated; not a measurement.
{"formula": "Li2O", "space_group": "Fm-3m", "property": "vacancy", "of": {"defect": "O vacancy", "charge": 0}, "method": {"name": "r²SCAN supercell, relaxed in a fixed cell", "program": "dft", "known_error": "In 25 pure metals the vacancy's energy was 0.3 eV from the measured one on average and up to 1.1 eV off, and O's in twelve oxides 0.8 eV and up to 1.9; no alloy or metallic compound was checked, and of magnetic compounds only two oxides, whose O vacancies were 0.3 and 0.9 eV too high."}, "notes": ["It is in a supercell of 108 atoms that repeats every 10.2 Å.", "In the compound the chemical potential of O is at most its element's, and wherever it is lower, the vacancy costs less by as much.", "Only the neutral defect was calculated, though in a crystal with a gap a charged one may cost less.", "The remaining notes are on the crystal's structure and ground state.", "The gap in r²SCAN is typically 20 to 30% too narrow, by our tests."], "structure": {"cell": {"a": 4.573}, "sites": [["Li", "8c", 0.25, 0.25, 0.25], ["O", "4a", 0, 0, 0]], "relaxed_in": "r²SCAN", "starting_structure": "a measured one from the Crystallography Open Database"}, "values": {"formation_energy_with_its_atom_put_in_its_element_eV": 7.27, "the_same_with_no_atom_moved_eV": 7.44, "element_as": "O₂ molecules", "change_of_net_moment_muB": 0.0}, "ground_state": {"method": "r²SCAN", "program": "dft", "energy_above_hull_meV_per_atom": 0, "magnetic_order": "none"}, "notes_on_the_results": {"notes": ["Relaxing moves the nearest atoms: 8 Li by 0.08 Å outwards on average.", "The crystal's gap in r²SCAN is 5.77 eV, and the vacancy leaves 2.0 electrons in it, about 3.0 eV above the valence band.", "A learned potential (PET-OMat) gave DFT its first guess, and found no other low minimum by pushing the atoms around this vacancy."]}, "run_times": {"this_property": ["The learned potential PET-OMat, relaxations of a supercell with a vacancy (107 atoms, 1 defect position): 38 s on 16 vCPUs (Intel Xeon).", "r²SCAN relaxation in a fixed cell, 2 runs (9 k-points, 4 steps): 34 s (107 atoms) and 36 s (108 atoms) on 16 vCPUs (AMD EPYC).", "r²SCAN single point, 4 runs (107 atoms): from 10 s (3×3×3 k-mesh) to 43 s (9 k-points, spin-polarised) on 16 vCPUs, summing to 90 s.", "r²SCAN single point, 2 runs (3 atoms): 1 s (324 k-points) and 3 s (972 k-points) on 4 vCPUs (AMD EPYC).", "Together these used 53 vCPU-minutes.", "Its runs, timed or not, include those on the perfect crystal, but not any shared ones behind its element's energy."]}}